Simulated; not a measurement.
{"material": "Cu(111) on Li₃PO₄(010) (lithiophosphate structure)", "family": "metal films on oxides and halides", "design": {"metal": "Cu(111)", "substrate": "Li3PO4(010)"}, "interface": "Cu(111) on Li₃PO₄(010) (lithiophosphate structure)", "metal_structure": "fcc", "model": "A clean film on a clean face, at 0 K. It is strained to a common cell with at least six of its atoms to a layer, and never to a smaller one or a multiple of that, even where the two lattices match, so it usually meets the face at many different sites. The work of adhesion is the work to part them, or twice the metal's surface energy if that is less. The contact angle follows from it by the Young–Dupré equation.", "method": "r²SCAN+rVV10 with PAW at 450 eV, in the DFT code. The learned potential PET-MAD searched for the face's reconstruction and the film's placing, and DFT relaxed the lowest that it found, with the ceramic's lower half held and the film's outer layers rigid. There is no dipole correction. Each material's crystal and surface energy, and an insulator's band edges, were calculated once beforehand, and aren't among this design's timed runs.", "check_against_measurements": {"summary": "The work of adhesion was compared with published wetting, mostly read at second hand (Harding 1970, Ogino 1973, Li 1992, Gladkikh 2015, and others). Nearly all is of liquid drops, whose works were divided by 0.78, the median ratio of the liquids' measured tensions to the calculated surface energies. On 46 pairs, changes were 0.73 J/m² off, against 0.84 for predicting none, but changes of substrate alone were no better than predicting none, and Fe, Co and Ni on silica came out about 1 J/m² too low. So the least change is supported only for a change of metal. A single contact angle, fitted to all pairs, does better, at 0.60. Pairs that reacted in the laboratory were left out, though some are allowed here, such as Ti on MgO. The angle was not scored, and the height and the barrier are unchecked. Three pairs that were found later, on Y₂O₃ and BaTiO₃, were missed by 0.4 to 0.6 J/m², and leave those figures nearly as they are. Only 16 of the listed crystals were compared, so the rest are unchecked, as are films of Sb, Bi and compounds.", "properties": {"work of adhesion": {"bar": "missed, with an error in a change of 0.73 J/m² where at most 0.45 was allowed, and 73% of signs right where 80% were needed", "least_change_taken_as_resolved": "0.8 J/m²"}}, "failed": {"a work of adhesion's change between two substrates": "an error in a change of 0.68 J/m², against a bar of 0.45 and 0.60 for predicting no change"}}, "known_limit": "The work to part is the strained film's, while the metal's surface energy is the unstrained one. The contact angle, the cap on the work of adhesion and any interface energy therefore mix the two, and may be biased where the strain changes the film's area by over 5%, as it does in this cell. The size of that bias wasn't calculated.", "work_of_adhesion_J_per_m2": 0.6, "work_to_part_J_per_m2": 0.6, "work_to_part_before_sides_relax_J_per_m2": 0.69, "work_to_part_by_PET_MAD_J_per_m2": 0.39, "given_back_as_sides_relax_J_per_m2": {"film": 0.05, "ceramic": 0.04}, "contact_angle_degrees": 133, "metal_surface_energy_J_per_m2": 1.85, "ceramic_surface_energy_mean_of_both_faces_J_per_m2": 0.69, "first_layer_above_highest_ceramic_atom_angstrom": 2.39, "first_layer_to_nearest_ceramic_atom": {"Cu–Li": {"least_angstrom": 2.57, "mean_angstrom": 2.93, "film_atoms": 15, "film_atoms_near_the_least": 8, "near_means_within_angstrom": 0.35}, "Cu–O": {"least_angstrom": 2.28, "mean_angstrom": 2.92, "film_atoms": 15, "film_atoms_near_the_least": 4, "near_means_within_angstrom": 0.35}, "Cu–P": {"least_angstrom": 3.18, "mean_angstrom": 3.86, "film_atoms": 15, "film_atoms_near_the_least": 4, "near_means_within_angstrom": 0.35}}, "in_the_top_angstrom_of_a_cell_of_the_bare_face": "3 O, 3 Li and 1 P", "area_angstrom2": 87.5, "film_principal_strains": [0.0372, 0.0239], "angle_as_laid_between_film_shortest_in_plane_bond_and_face_shortest_repeat_degrees": 8.9, "k_mesh": [3, 2, 1], "electron_barrier_with_HSE06_edges_eV": 4.28, "ceramic_HSE06_gap_on_its_mesh_eV": 8.09, "barrier_range_over_the_middle_atoms_eV": 0.24, "barrier_definition": "The bulk's HSE06 conduction edge, lined up on the electrostatic potential at the slab's middle atoms, less the slab's r²SCAN+rVV10 Fermi level. The range is the span of those atoms' line-ups. That span is between single sites of a thin, relaxed slab, and isn't the mean's error. In 173 test designs the innermost atoms alone moved the mean by at most about 0.25 eV.", "bulk_HSE06_and_r2SCAN_edges_seconds_on_16_CPUs": 37, "crystals": ["Li₃PO₄ is indexed in Pmn21, with a = 6.056 Å, b = 5.193 Å, c = 4.814 Å, as DFT relaxed it. It started from the Crystallography Open Database's entry 9012500, which PET-MAD relaxed first."], "structure_relaxed_by_PET_MAD": {"cell_angstrom": [[4.814, 6.056, 0.0], [-9.628, 6.056, 0.0], [0.0, 0.0, 27.951]], "elements": ["Li", "Li", "Li", "Li", "Li", "Li", "O", "O", "O", "O", "O", "O", "O", "O", "O", "P", "P", "P", "Li", "Li", "Li", "O", "O", "O", "O", "O", "O", "Li", "Li", "Li", "P", "P", "P", "O", "O", "O", "O", "O", "O", "O", "O", "O", "Li", "Li", "Li", "Li", "Li", "Li", "Li", "Li", "Li", "Li", "Li", "Li", "O", "O", "O", "O", "O", "O", "O", "O", "O", "P", "P", "P", "Li", "Li", "Li", "O", "O", "O", "O", "O", "O", "Li", "Li", "Li", "P", "P", "P", "O", "O", "O", "O", "O", "O", "O", "O", "O", "Li", "Li", "Li", "Li", "Li", "Li", "Cu", "Cu", "Cu", "Cu", "Cu", "Cu", "Cu", "Cu", "Cu", "Cu", "Cu", "Cu", "Cu", "Cu", "Cu", "Cu", "Cu", "Cu", "Cu", "Cu", "Cu", "Cu", "Cu", "Cu", "Cu", "Cu", "Cu", "Cu", "Cu", "Cu", "Cu", "Cu", "Cu", "Cu", "Cu", "Cu", "Cu", "Cu", "Cu", "Cu", "Cu", "Cu", "Cu", "Cu", "Cu", "Cu", "Cu", "Cu", "Cu", "Cu", "Cu", "Cu", "Cu", "Cu", "Cu", "Cu", "Cu", "Cu", "Cu", "Cu"], "positions_angstrom": [[-4.736, 7.551, 5.554], [0.079, 1.494, 5.554], [0.079, 7.551, 5.554], [-4.736, 10.615, 5.559], [0.078, 4.559, 5.559], [-4.736, 4.559, 5.559], [-2.878, 7.336, 5.5], [-7.692, 7.336, 5.5], [1.936, 7.336, 5.5], [-2.877, 10.831, 5.501], [1.937, 4.775, 5.501], [-2.877, 4.775, 5.501], [-0.82, 6.057, 6.161], [-5.634, 6.057, 6.161], [3.994, 6.057, 6.161], [-2.374, 6.056, 6.186], [-7.188, 6.056, 6.186], [2.44, 6.056, 6.186], [-2.407, 9.084, 6.254], [2.407, 3.028, 6.254], [-2.407, 3.028, 6.254], [-0.439, 9.084, 6.551], [-5.253, 9.084, 6.551], [-0.439, 3.028, 6.551], [-2.839, 6.055, 7.674], [-7.653, 6.055, 7.674], [1.975, 6.055, 7.674], [-4.811, 6.056, 7.948], [-9.625, 6.056, 7.948], [0.003, 6.056, 7.948], [-4.763, 9.084, 8.024], [0.051, 3.028, 8.024], [-4.763, 3.028, 8.024], [-3.226, 9.085, 8.049], [1.588, 3.029, 8.049], [-3.226, 3.029, 8.049], [-0.468, 7.818, 8.741], [-5.282, 7.818, 8.741], [-0.468, 1.761, 8.741], [-5.282, 4.295, 8.741], [-5.282, 10.351, 8.741], [-0.468, 4.295, 8.741], [-2.399, 7.553, 8.813], [-7.213, 7.553, 8.813], [2.415, 7.553, 8.813], [-7.213, 4.559, 8.813], [2.415, 4.559, 8.813], [-2.399, 4.559, 8.813], [-4.804, 7.589, 10.605], [-0.002, 1.527, 10.618], [0.026, 7.578, 10.589], [-4.814, 10.577, 10.62], [0.01, 4.524, 10.612], [-4.8, 4.541, 10.591], [-2.866, 7.336, 10.685], [-7.696, 7.335, 10.693], [1.964, 7.319, 10.688], [-2.88, 10.85, 10.692], [1.955, 4.784, 10.702], [-2.864, 4.798, 10.684], [-0.806, 6.06, 11.385], [-5.639, 6.066, 11.386], [4.005, 6.05, 11.438], [-2.346, 6.067, 11.398], [-7.179, 6.064, 11.404], [2.463, 6.055, 11.421], [-2.383, 9.094, 11.455], [2.396, 3.032, 11.487], [-2.406, 3.032, 11.458], [-0.422, 9.081, 11.72], [-5.274, 9.07, 11.812], [-0.452, 3.024, 11.814], [-2.842, 6.072, 12.865], [-7.675, 6.069, 12.876], [1.952, 6.064, 12.885], [-4.778, 6.042, 13.15], [-9.617, 6.05, 13.232], [-0.01, 6.078, 13.188], [-4.753, 9.056, 13.264], [0.04, 3.059, 13.276], [-4.759, 3.041, 13.191], [-3.214, 9.115, 13.256], [1.582, 3.064, 13.287], [-3.214, 3.023, 13.227], [-0.479, 7.845, 13.924], [-5.21, 7.756, 13.98], [-0.45, 1.792, 14.037], [-5.267, 4.325, 13.879], [-5.312, 10.287, 14.032], [-0.511, 4.326, 13.982], [-2.365, 7.581, 13.936], [-7.153, 7.557, 13.931], [-2.373, 1.503, 13.958], [-7.152, 4.574, 13.945], [2.439, 4.586, 13.975], [-2.415, 4.565, 13.93], [-5.539, 9.855, 16.253], [-3.87, 11.779, 16.42], [-6.57, 12.186, 16.444], [-9.041, 12.584, 16.406], [-2.355, 13.81, 16.494], [-4.932, 14.115, 16.231], [-7.492, 14.636, 16.456], [-10.057, 14.968, 16.32], [-2.953, 9.346, 16.432], [-3.288, 16.212, 16.45], [-5.83, 16.623, 16.27], [-8.435, 17.041, 16.411], [-1.379, 11.385, 16.422], [-6.862, 19.006, 16.455], [0.195, 13.428, 16.234], [-4.422, 8.824, 18.329], [-2.778, 10.838, 18.41], [-5.338, 11.234, 18.37], [-7.933, 11.649, 18.416], [-1.156, 12.857, 18.39], [-3.789, 13.286, 18.386], [-6.299, 13.676, 18.383], [-8.901, 14.077, 18.389], [-11.435, 14.468, 18.391], [-2.109, 15.305, 18.389], [-4.735, 15.653, 18.338], [-7.255, 16.12, 18.377], [-9.839, 16.461, 18.37], [-5.659, 18.076, 18.375], [-8.291, 18.544, 18.371], [-3.228, 7.887, 20.395], [-1.623, 9.906, 20.395], [-4.19, 10.309, 20.395], [-6.758, 10.713, 20.395], [-0.018, 11.924, 20.395], [-2.586, 12.328, 20.395], [-5.153, 12.732, 20.395], [-7.721, 13.135, 20.395], [-10.288, 13.539, 20.395], [-0.981, 14.347, 20.395], [-3.548, 14.75, 20.395], [-6.116, 15.154, 20.395], [-8.684, 15.558, 20.395], [-4.511, 17.173, 20.395], [-7.079, 17.577, 20.395], [-5.581, 9.771, 22.451], [-3.976, 11.79, 22.451], [-6.544, 12.193, 22.451], [-9.111, 12.597, 22.451], [-2.372, 13.808, 22.451], [-4.939, 14.212, 22.451], [-7.507, 14.616, 22.451], [-10.074, 15.02, 22.451], [-3.014, 9.367, 22.451], [-3.334, 16.231, 22.451], [-5.902, 16.634, 22.451], [-8.47, 17.038, 22.451], [-1.409, 11.386, 22.451], [-6.865, 19.057, 22.451], [0.196, 13.405, 22.451]]}, "structure_relaxed_by_DFT": {"cell_angstrom": [[4.814, 6.056, 0.0], [-9.628, 6.056, 0.0], [0.0, 0.0, 27.951]], "elements": ["Li", "Li", "Li", "Li", "Li", "Li", "O", "O", "O", "O", "O", "O", "O", "O", "O", "P", "P", "P", "Li", "Li", "Li", "O", "O", "O", "O", "O", "O", "Li", "Li", "Li", "P", "P", "P", "O", "O", "O", "O", "O", "O", "O", "O", "O", "Li", "Li", "Li", "Li", "Li", "Li", "Li", "Li", "Li", "Li", "Li", "Li", "O", "O", "O", "O", "O", "O", "O", "O", "O", "P", "P", "P", "Li", "Li", "Li", "O", "O", "O", "O", "O", "O", "Li", "Li", "Li", "P", "P", "P", "O", "O", "O", "O", "O", "O", "O", "O", "O", "Li", "Li", "Li", "Li", "Li", "Li", "Cu", "Cu", "Cu", "Cu", "Cu", "Cu", "Cu", "Cu", "Cu", "Cu", "Cu", "Cu", "Cu", "Cu", "Cu", "Cu", "Cu", "Cu", "Cu", "Cu", "Cu", "Cu", "Cu", "Cu", "Cu", "Cu", "Cu", "Cu", "Cu", "Cu", "Cu", "Cu", "Cu", "Cu", "Cu", "Cu", "Cu", "Cu", "Cu", "Cu", "Cu", "Cu", "Cu", "Cu", "Cu", "Cu", "Cu", "Cu", "Cu", "Cu", "Cu", "Cu", "Cu", "Cu", "Cu", "Cu", "Cu", "Cu", "Cu", "Cu"], "positions_angstrom": [[-4.736, 7.551, 5.554], [0.079, 1.494, 5.554], [0.079, 7.551, 5.554], [-4.736, 10.615, 5.559], [0.078, 4.559, 5.559], [-4.736, 4.559, 5.559], [-2.878, 7.336, 5.5], [-7.692, 7.336, 5.5], [1.936, 7.336, 5.5], [-2.877, 10.831, 5.501], [1.937, 4.775, 5.501], [-2.877, 4.775, 5.501], [-0.82, 6.057, 6.161], [-5.634, 6.057, 6.161], [3.994, 6.057, 6.161], [-2.374, 6.056, 6.186], [-7.188, 6.056, 6.186], [2.44, 6.056, 6.186], [-2.407, 9.084, 6.254], [2.407, 3.028, 6.254], [-2.407, 3.028, 6.254], [-0.439, 9.084, 6.551], [-5.253, 9.084, 6.551], [-0.439, 3.028, 6.551], [-2.839, 6.055, 7.674], [-7.653, 6.055, 7.674], [1.975, 6.055, 7.674], [-4.811, 6.056, 7.948], [-9.625, 6.056, 7.948], [0.003, 6.056, 7.948], [-4.763, 9.084, 8.024], [0.051, 3.028, 8.024], [-4.763, 3.028, 8.024], [-3.226, 9.085, 8.049], [1.588, 3.029, 8.049], [-3.226, 3.029, 8.049], [-0.468, 7.818, 8.741], [-5.282, 7.818, 8.741], [-0.468, 1.761, 8.741], [-5.282, 4.295, 8.741], [-5.282, 10.351, 8.741], [-0.468, 4.295, 8.741], [-2.399, 7.553, 8.813], [-7.213, 7.553, 8.813], [2.415, 7.553, 8.813], [-7.213, 4.559, 8.813], [2.415, 4.559, 8.813], [-2.399, 4.559, 8.813], [-4.805, 7.59, 10.611], [0.002, 1.526, 10.621], [0.026, 7.579, 10.594], [-4.81, 10.575, 10.62], [0.012, 4.518, 10.616], [-4.799, 4.536, 10.596], [-2.868, 7.331, 10.675], [-7.695, 7.33, 10.683], [1.961, 7.315, 10.68], [-2.881, 10.848, 10.679], [1.951, 4.784, 10.692], [-2.866, 4.796, 10.674], [-0.807, 6.057, 11.372], [-5.638, 6.062, 11.373], [4.007, 6.048, 11.419], [-2.348, 6.063, 11.391], [-7.179, 6.059, 11.397], [2.464, 6.052, 11.413], [-2.383, 9.09, 11.458], [2.402, 3.031, 11.484], [-2.4, 3.029, 11.459], [-0.422, 9.081, 11.703], [-5.27, 9.077, 11.785], [-0.45, 3.018, 11.788], [-2.844, 6.068, 12.856], [-7.677, 6.061, 12.865], [1.958, 6.06, 12.877], [-4.787, 6.043, 13.153], [-9.623, 6.05, 13.227], [-0.008, 6.075, 13.182], [-4.76, 9.058, 13.247], [0.037, 3.053, 13.257], [-4.762, 3.037, 13.18], [-3.217, 9.104, 13.242], [1.583, 3.055, 13.265], [-3.214, 3.022, 13.211], [-0.48, 7.835, 13.898], [-5.236, 7.761, 13.945], [-0.461, 1.788, 14.007], [-5.273, 4.32, 13.864], [-5.308, 10.297, 14.002], [-0.505, 4.327, 13.948], [-2.369, 7.576, 13.938], [-7.167, 7.556, 13.925], [-2.385, 1.505, 13.964], [-7.161, 4.564, 13.947], [2.439, 4.573, 13.97], [-2.411, 4.561, 13.934], [-5.569, 9.838, 16.28], [-3.897, 11.778, 16.42], [-6.593, 12.188, 16.447], [-9.072, 12.592, 16.408], [-2.37, 13.815, 16.491], [-4.95, 14.124, 16.256], [-7.516, 14.64, 16.458], [-10.082, 14.98, 16.354], [-2.981, 9.351, 16.435], [-3.315, 16.218, 16.451], [-5.866, 16.624, 16.307], [-8.456, 17.043, 16.416], [-1.404, 11.38, 16.429], [-6.881, 19.012, 16.462], [0.188, 13.414, 16.274], [-4.431, 8.827, 18.338], [-2.794, 10.835, 18.407], [-5.352, 11.242, 18.369], [-7.948, 11.647, 18.415], [-1.17, 12.86, 18.388], [-3.795, 13.283, 18.385], [-6.312, 13.676, 18.38], [-8.91, 14.078, 18.391], [-11.451, 14.469, 18.393], [-2.121, 15.305, 18.387], [-4.743, 15.657, 18.345], [-7.27, 16.114, 18.38], [-9.852, 16.473, 18.378], [-5.671, 18.085, 18.378], [-8.299, 18.536, 18.381], [-3.222, 7.882, 20.384], [-1.618, 9.901, 20.384], [-4.185, 10.305, 20.384], [-6.753, 10.708, 20.384], [-0.013, 11.92, 20.384], [-2.581, 12.323, 20.384], [-5.148, 12.727, 20.384], [-7.716, 13.131, 20.384], [-10.283, 13.535, 20.384], [-0.976, 14.342, 20.384], [-3.543, 14.746, 20.384], [-6.111, 15.15, 20.384], [-8.678, 15.553, 20.384], [-4.506, 17.168, 20.384], [-7.074, 17.572, 20.384], [-5.576, 9.766, 22.44], [-3.971, 11.785, 22.44], [-6.539, 12.189, 22.44], [-9.106, 12.593, 22.44], [-2.367, 13.804, 22.44], [-4.934, 14.208, 22.44], [-7.502, 14.611, 22.44], [-10.069, 15.015, 22.44], [-3.008, 9.363, 22.44], [-3.329, 16.226, 22.44], [-5.897, 16.63, 22.44], [-8.464, 17.034, 22.44], [-1.404, 11.381, 22.44], [-6.86, 19.052, 22.44], [0.201, 13.4, 22.44]]}, "run_times": ["search of a film's placings with PET-MAD (156 atoms): 161 s on 16 vCPUs (AMD EPYC).", "r²SCAN+rVV10 relaxation of a slab, 5 runs (60 to 156 atoms): 30 to 434 s each on 16 vCPUs (AMD EPYC).", "r²SCAN+rVV10 levels of a slab (156 atoms): 101 s on 16 vCPUs (AMD EPYC)."]}